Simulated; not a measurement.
{"formula": "CuZnRhF6", "space_group": "P4_2nm", "property": "orbital make-up of the electronic states", "method": {"name": "r²SCAN, with Löwdin's projections of the states", "program": "our DFT code", "known_error": "In our tests on 61 crystals, our DFT code and VASP agreed within 0.05 eV on a centre and 1 point on a share nine times in ten, but another choice of orbitals often changes a share by 10 to 60% of itself, and typically moves a centre by 0.1 eV, or by 0.3 for an early metal's d and 0.7 for a metal's p."}, "notes": ["Our DFT code projects the states on free atoms' orbitals, made orthogonal by Löwdin's method, and our own script averages over energy, so counts and shares are approximate.", "A shell's centre is the mean energy of the middle 80% of its filled states, over all its element's atoms, and its marks are the means around their 10% and 90% points. Its count includes its share of the bonds, so a formally empty shell has one too.", "What a shell has below the lowest energy that is counted, as in the 2s bands of N, O and F, is left out, so its count can be short.", "In our tests against measurement (in arXiv:1505.05245 and arXiv:2007.11150), r²SCAN put the d states of Zn and Cd 1.6 to 3.2 eV too high.", "Energies are from the valence-band top, and states are counted down to −12 eV, or −17 for Zn 3d. A shell may have gaps between its marks, so its centre is a mean and needn't be a level. Weight in a distant band can pull a mark far out, and the centre too.", "The shares of the highest filled and the lowest empty state are means over any states that are degenerate with them. Those within 0.3 eV can differ, since a flatter band nearby can outweigh that state.", "The rest of the states lies in shells that aren't named, such as most elements' outer s, or in no orbital, as between the atoms. Most metals' empty p shells aren't projected on, so their neighbours' counts and shares take in part of that weight.", "The remaining notes are on the crystal's structure and ground state.", "r²SCAN puts Cu's and Ag's filled d levels too high, so such a compound's gap is typically 1 to 2 eV too narrow, and can close."], "structure": {"cell": {"a": 4.752, "c": 9.571}, "sites": [["Cu", "2a", 0, 0, 0], ["Zn", "2a", 0, 0, 0.3305], ["Rh", "2a", 0, 0, 0.665], ["F", "4c", 0.1915, 0.1915, 0.5018], ["F", "4c", 0.1997, 0.1997, 0.825], ["F", "4c", 0.1996, 0.1996, 0.1688]], "relaxed_in": "r²SCAN", "starting_structure": "a calculated one from the Alexandria database"}, "values": {"filled_shells": {"Cu 3d": {"electrons_per_atom": 9.7, "centre_eV": -0.58, "lower_mark_eV": -2.0, "upper_mark_eV": 0.0}, "Zn 3d": {"electrons_per_atom": 10.0, "centre_eV": -6.52, "lower_mark_eV": -8.2, "upper_mark_eV": -4.6}, "Rh 4d": {"electrons_per_atom": 7.2, "centre_eV": -2.97, "lower_mark_eV": -7.8, "upper_mark_eV": -1.5}, "F 2p": {"electrons_per_atom": 5.7, "centre_eV": -6.45, "lower_mark_eV": -8.3, "upper_mark_eV": -4.5}}, "shares_within_0.3_eV_of_the_valence_band_top_percent": {"Cu 3d": 82, "F 2p": 9, "Rh 4d": 7, "the rest": 3}, "shares_within_0.3_eV_of_the_conduction_band_bottom_percent": {"Rh 4d": 65, "F 2p": 22, "Cu 3d": 5, "the rest": 7}, "shares_of_the_highest_filled_state_percent": {"Cu 3d": 86, "F 2p": 11, "Rh 4d": 2, "the rest": 2}, "shares_of_the_lowest_empty_state_percent": {"Rh 4d": 63, "F 2p": 17, "Cu 3d": 8, "the rest": 12}}, "ground_state": {"method": "r²SCAN", "program": "our DFT code", "energy_above_hull_meV_per_atom": 97, "magnetic_order": "none"}, "run_times": {"this_property": ["Our DFT code, r²SCAN single point with density of states (18 atoms, 108 k-points, 864-point k-mesh for the density of states): 29 s on 16 vCPUs (AMD EPYC)."]}}